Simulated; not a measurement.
{"material": "Si₀.₀₉₃₇₅Ge₀.₉₀₆₂₅/Si₀.₅Ge₀.₅ on Si₀.₅Ge₀.₅(001)", "family": "junctions of silicon, germanium and tin", "design": {"substrate": "Si0.5Ge0.5", "face": "001", "first": "Si0.09375Ge0.90625", "second": "Si0.5Ge0.5"}, "junction": "Si₀.₀₉₃₇₅Ge₀.₉₀₆₂₅/Si₀.₅Ge₀.₅ on Si₀.₅Ge₀.₅(001)", "substrate": "Si0.5Ge0.5", "face": "001", "method": "VASP. Each layer is strained to the substrate's lattice and relaxed in r²SCAN+rVV10. Its band edges are HSE06's, plus the shift that spin–orbit coupling gives the valence edge in r²SCAN. A superlattice of the two, relaxed in r²SCAN, lines them up. An alloy's conduction edge is the centre of its lowest unfolded valley. Its valence edge comes from the centre of its cell's three top levels, split again by the standard three-band formula, with its parents' calculated splitting under this strain and the cell's own strength of spin–orbit coupling.", "check_against_measurements": {"summary": "Against 19 measured junctions on (001), the barrier for holes missed by 0.10 eV on average, which passed narrowly. Most were measured by only one laboratory each, 17 have pure silicon as one side, and only three differ in tin, by up to 10%. The four barriers for electrons all join silicon to alloys with at most 35% germanium, so those in germanium-rich or tin alloys are unchecked, as are junctions of germanium with its tin alloys, the (110) face and the gaps.", "properties": {"barrier for holes": {"bar": "met", "least_change_taken_as_resolved": "0.2 eV"}, "barrier for electrons": {"bar": "missed, with only four measured junctions against the six needed, though those were 0.05 eV off on average", "least_change_taken_as_resolved": "0.2 eV"}}}, "limits": "The atoms are at rest and the interfaces abrupt. Each layer is taken as coherent and uniform, whether or not it could be grown so. This method's gaps are mostly too small, by up to about 0.3 eV in cubic III–V compounds, 0.5 in cubic II–VI ones and 0.9 in ZnO, so it can close a narrow gap that is really open. Against the centre of the top levels in cells of 256 atoms, in r²SCAN without spin–orbit coupling, an alloy's valence edge was mostly within 0.04 eV, but up to 0.12 too low in alloys of very unlike anions, whose highest, partly localised level lay up to 0.18 above it. The small cell also mixes the valleys, so the conduction edge can lie 0.3 eV above the cell's lowest level, and is then uncertain by about 0.1.", "definition": "A barrier is the step in energy that a carrier meets in passing from the first layer into the second, as the mean of the superlattice's two interfaces. For electrons it is the second layer's conduction edge less the first's, and for holes the first layer's valence edge less the second's.", "barriers_eV": {"HSE06": {"electrons": -0.216, "holes": 0.397}, "HSE06 with spin–orbit coupling": {"electrons": -0.216, "holes": 0.429}}, "alignment_as_calculated": "of type II, with electrons in the second layer and holes in the first, whose edges lie 0.54 eV apart", "first_layer": {"material": "Si0.09375Ge0.90625", "cell": "one special quasirandom structure of 32 atoms", "unstrained_a_by_Vegards_law_A": 5.63, "mean_strain_in_plane_percent": -1.58, "strain_along_growth_axis_percent": 1.13, "mean_tensile_stress_in_plane_GPa": -2.4, "mean_bond_lengths_A": {"Ge–Ge": 2.428, "Si–Ge": 2.393, "Si–Si": 2.356}, "band_gap_eV": {"HSE06": 0.845, "HSE06 with spin–orbit coupling": 0.756}, "HSE06_valleys_above_conduction_edge_eV": {"Δ": [0.0, 0.0, 0.24], "L": [0.06, 0.04, 0.04, 0.04], "X": [0.16, 0.17, 0.37], "Γ": [0.46]}, "splitting_of_top_two_valence_bands_from_its_parents_under_this_strain_eV": 0.107, "small_cells_own_highest_level_above_the_valence_edge_eV": -0.001, "structure_before_relaxing": {"cell_A": [[7.836, 0.0, 0.0], [0.0, 7.836, 0.0], [0.0, 0.0, 11.43]], "symbols": ["Si", "Si", "Ge", "Ge", "Ge", "Ge", "Ge", "Ge", "Ge", "Ge", "Ge", "Ge", "Ge", "Ge", "Ge", "Ge", "Ge", "Ge", "Si", "Ge", "Ge", "Ge", "Ge", "Ge", "Ge", "Ge", "Ge", "Ge", "Ge", "Ge", "Ge", "Ge"], "positions_A": [[0.0, 0.0, 0.714], [1.959, 0.0, 2.143], [1.959, 1.959, 3.572], [0.0, 1.959, 5.001], [0.0, 0.0, 6.429], [1.959, 0.0, 7.858], [1.959, 1.959, 9.287], [0.0, 1.959, 10.716], [0.0, 3.918, 0.714], [1.959, 3.918, 2.143], [1.959, 5.877, 3.572], [0.0, 5.877, 5.001], [0.0, 3.918, 6.429], [1.959, 3.918, 7.858], [1.959, 5.877, 9.287], [0.0, 5.877, 10.716], [3.918, 0.0, 0.714], [5.877, 0.0, 2.143], [5.877, 1.959, 3.572], [3.918, 1.959, 5.001], [3.918, 0.0, 6.429], [5.877, 0.0, 7.858], [5.877, 1.959, 9.287], [3.918, 1.959, 10.716], [3.918, 3.918, 0.714], [5.877, 3.918, 2.143], [5.877, 5.877, 3.572], [3.918, 5.877, 5.001], [3.918, 3.918, 6.429], [5.877, 3.918, 7.858], [5.877, 5.877, 9.287], [3.918, 5.877, 10.716]]}, "structure_after_relaxing": {"cell_A": [[7.836, 0.0, 0.0], [0.0, 7.836, 0.0], [0.0, 0.0, 11.387]], "symbols": ["Si", "Si", "Ge", "Ge", "Ge", "Ge", "Ge", "Ge", "Ge", "Ge", "Ge", "Ge", "Ge", "Ge", "Ge", "Ge", "Ge", "Ge", "Si", "Ge", "Ge", "Ge", "Ge", "Ge", "Ge", "Ge", "Ge", "Ge", "Ge", "Ge", "Ge", "Ge"], "positions_A": [[0.02, 0.004, 0.74], [1.934, 0.001, 2.114], [1.955, 1.929, 3.529], [-0.023, 1.955, 4.952], [-0.003, 0.005, 6.399], [1.959, 0.005, 7.824], [1.954, 1.955, 9.26], [0.004, 1.928, 10.706], [-0.004, 3.915, 0.717], [1.959, 3.918, 2.134], [1.955, 5.908, 3.53], [0.004, 5.881, 4.977], [0.001, 3.913, 6.393], [1.955, 3.913, 7.829], [1.954, 5.881, 9.258], [0.0, 5.908, 10.711], [3.896, 0.003, 0.74], [5.903, 0.026, 2.136], [5.88, 1.954, 3.552], [3.94, 1.951, 4.947], [3.921, 0.006, 6.4], [5.878, 0.0, 7.828], [5.883, 1.951, 9.264], [3.915, 1.954, 10.681], [3.923, 3.915, 0.716], [5.877, 3.892, 2.158], [5.88, 5.881, 3.555], [3.913, 5.885, 4.972], [3.917, 3.913, 6.394], [5.882, 3.918, 7.834], [5.883, 5.885, 9.263], [3.919, 5.882, 10.686]]}}, "second_layer": {"material": "Si0.5Ge0.5", "cell": "one special quasirandom structure of 32 atoms", "unstrained_a_by_Vegards_law_A": 5.541, "mean_strain_in_plane_percent": 0.0, "strain_along_growth_axis_percent": -0.26, "mean_tensile_stress_in_plane_GPa": 0.2, "mean_bond_lengths_A": {"Ge–Ge": 2.439, "Si–Ge": 2.396, "Si–Si": 2.359}, "band_gap_eV": {"HSE06": 1.027, "HSE06 with spin–orbit coupling": 0.968}, "HSE06_valleys_above_conduction_edge_eV": {"Δ": [0.06, 0.06, 0.0], "X": [0.2, 0.2, 0.13], "L": [0.46, 0.46, 0.46, 0.46], "Γ": [1.49]}, "splitting_of_top_two_valence_bands_from_its_parents_under_this_strain_eV": 0.0, "small_cells_own_highest_level_above_the_valence_edge_eV": 0.003, "structure_before_relaxing": {"cell_A": [[7.836, 0.0, 0.0], [0.0, 7.836, 0.0], [0.0, 0.0, 11.082]], "symbols": ["Ge", "Si", "Ge", "Ge", "Ge", "Ge", "Si", "Ge", "Si", "Si", "Si", "Ge", "Si", "Ge", "Ge", "Ge", "Ge", "Si", "Si", "Si", "Ge", "Ge", "Ge", "Si", "Si", "Si", "Ge", "Si", "Si", "Ge", "Si", "Si"], "positions_A": [[0.0, 0.0, 0.693], [1.959, 0.0, 2.078], [1.959, 1.959, 3.463], [0.0, 1.959, 4.848], [0.0, 0.0, 6.234], [1.959, 0.0, 7.619], [1.959, 1.959, 9.004], [0.0, 1.959, 10.389], [0.0, 3.918, 0.693], [1.959, 3.918, 2.078], [1.959, 5.877, 3.463], [0.0, 5.877, 4.848], [0.0, 3.918, 6.234], [1.959, 3.918, 7.619], [1.959, 5.877, 9.004], [0.0, 5.877, 10.389], [3.918, 0.0, 0.693], [5.877, 0.0, 2.078], [5.877, 1.959, 3.463], [3.918, 1.959, 4.848], [3.918, 0.0, 6.234], [5.877, 0.0, 7.619], [5.877, 1.959, 9.004], [3.918, 1.959, 10.389], [3.918, 3.918, 0.693], [5.877, 3.918, 2.078], [5.877, 5.877, 3.463], [3.918, 5.877, 4.848], [3.918, 3.918, 6.234], [5.877, 3.918, 7.619], [5.877, 5.877, 9.004], [3.918, 5.877, 10.389]]}, "structure_after_relaxing": {"cell_A": [[7.836, 0.0, 0.0], [0.0, 7.836, 0.0], [0.0, 0.0, 11.053]], "symbols": ["Ge", "Si", "Ge", "Ge", "Ge", "Ge", "Si", "Ge", "Si", "Si", "Si", "Ge", "Si", "Ge", "Ge", "Ge", "Ge", "Si", "Si", "Si", "Ge", "Ge", "Ge", "Si", "Si", "Si", "Ge", "Si", "Si", "Ge", "Si", "Si"], "positions_A": [[0.0, -0.0, 0.748], [1.976, -0.028, 2.099], [1.989, 1.974, 3.428], [-0.031, 1.99, 4.814], [-0.0, 0.0, 6.221], [1.977, 0.031, 7.628], [1.989, 1.977, 9.006], [0.031, 1.989, 10.385], [0.0, 3.918, 0.743], [1.973, 3.946, 2.046], [1.99, 5.862, 3.428], [0.031, 5.846, 4.814], [-0.0, 3.918, 6.218], [1.974, 3.888, 7.569], [1.989, 5.86, 9.006], [-0.031, 5.847, 10.385], [3.918, 0.0, 0.689], [5.86, 0.028, 2.099], [5.847, 1.974, 3.428], [3.946, 1.989, 4.813], [3.918, -0.0, 6.162], [5.859, -0.031, 7.628], [5.848, 1.976, 9.006], [3.89, 1.989, 10.383], [3.918, 3.918, 0.689], [5.863, 3.89, 2.046], [5.847, 5.862, 3.428], [3.89, 5.847, 4.813], [3.918, 3.918, 6.164], [5.862, 3.948, 7.569], [5.847, 5.859, 9.006], [3.946, 5.847, 10.383]]}}, "superlattice_before_relaxing": {"cell_A": [[7.836, 0.0, 0.0], [0.0, 7.836, 0.0], [0.0, 0.0, 33.66]], "symbols": ["Si", "Si", "Ge", "Ge", "Ge", "Ge", "Ge", "Ge", "Ge", "Ge", "Ge", "Ge", "Ge", "Ge", "Ge", "Ge", "Ge", "Ge", "Si", "Ge", "Ge", "Ge", "Ge", "Ge", "Ge", "Ge", "Ge", "Ge", "Ge", "Ge", "Ge", "Ge", "Si", "Si", "Ge", "Ge", "Ge", "Ge", "Ge", "Ge", "Ge", "Ge", "Si", "Ge", "Ge", "Ge", "Ge", "Ge", "Ge", "Si", "Ge", "Ge", "Ge", "Ge", "Si", "Ge", "Si", "Si", "Si", "Ge", "Si", "Ge", "Ge", "Ge", "Ge", "Si", "Si", "Si", "Ge", "Ge", "Ge", "Si", "Si", "Si", "Ge", "Si", "Si", "Ge", "Si", "Si", "Ge", "Si", "Ge", "Ge", "Si", "Si", "Si", "Ge", "Ge", "Si", "Si", "Si", "Si", "Si", "Ge", "Si"], "positions_A": [[0.02, 0.004, 0.74], [1.934, 0.001, 2.114], [1.955, 1.929, 3.529], [7.813, 1.955, 4.952], [7.833, 0.005, 6.399], [1.959, 0.005, 7.824], [1.954, 1.955, 9.26], [0.004, 1.928, 10.706], [7.832, 3.915, 0.717], [1.959, 3.918, 2.134], [1.955, 5.908, 3.53], [0.004, 5.881, 4.977], [0.001, 3.913, 6.393], [1.955, 3.913, 7.829], [1.954, 5.881, 9.258], [0.0, 5.908, 10.711], [3.896, 0.003, 0.74], [5.903, 0.026, 2.136], [5.88, 1.954, 3.552], [3.94, 1.951, 4.947], [3.921, 0.006, 6.4], [5.878, 0.0, 7.828], [5.883, 1.951, 9.264], [3.915, 1.954, 10.681], [3.923, 3.915, 0.716], [5.877, 3.892, 2.158], [5.88, 5.881, 3.555], [3.913, 5.885, 4.972], [3.917, 3.913, 6.394], [5.882, 3.918, 7.834], [5.883, 5.885, 9.263], [3.919, 5.882, 10.686], [0.02, 0.004, 12.127], [1.934, 0.001, 13.501], [1.955, 1.929, 14.917], [7.813, 1.955, 16.339], [7.832, 3.915, 12.105], [1.959, 3.918, 13.522], [1.955, 5.908, 14.918], [0.004, 5.881, 16.365], [3.896, 0.003, 12.127], [5.903, 0.026, 13.523], [5.88, 1.954, 14.94], [3.94, 1.951, 16.334], [3.923, 3.915, 12.103], [5.877, 3.892, 13.546], [5.88, 5.881, 14.942], [3.913, 5.885, 16.36], [0.0, 7.836, 17.829], [1.976, 7.808, 19.18], [1.989, 1.974, 20.509], [7.806, 1.99, 21.896], [7.836, 0.0, 23.302], [1.977, 0.031, 24.709], [1.989, 1.977, 26.087], [0.031, 1.989, 27.466], [0.0, 3.918, 17.824], [1.973, 3.946, 19.127], [1.99, 5.862, 20.509], [0.031, 5.846, 21.896], [0.0, 3.918, 23.299], [1.974, 3.888, 24.65], [1.989, 5.86, 26.088], [7.805, 5.847, 27.466], [3.918, 0.0, 17.77], [5.86, 0.028, 19.18], [5.847, 1.974, 20.509], [3.946, 1.989, 21.894], [3.918, 0.0, 23.243], [5.859, 7.806, 24.709], [5.848, 1.976, 26.088], [3.89, 1.989, 27.464], [3.918, 3.918, 17.77], [5.863, 3.89, 19.127], [5.847, 5.862, 20.509], [3.89, 5.847, 21.894], [3.918, 3.918, 23.245], [5.862, 3.948, 24.65], [5.847, 5.859, 26.087], [3.946, 5.847, 27.464], [0.0, 7.836, 28.882], [1.976, 7.808, 30.233], [1.989, 1.974, 31.562], [7.806, 1.99, 32.948], [0.0, 3.918, 28.876], [1.973, 3.946, 30.18], [1.99, 5.862, 31.562], [0.031, 5.846, 32.948], [3.918, 0.0, 28.823], [5.86, 0.028, 30.233], [5.847, 1.974, 31.562], [3.946, 1.989, 32.947], [3.918, 3.918, 28.823], [5.863, 3.89, 30.18], [5.847, 5.862, 31.562], [3.89, 5.847, 32.947]]}, "superlattice_after_relaxing": {"cell_A": [[7.836, 0.0, 0.0], [0.0, 7.836, 0.0], [0.0, 0.0, 33.66]], "symbols": ["Si", "Si", "Ge", "Ge", "Ge", "Ge", "Ge", "Ge", "Ge", "Ge", "Ge", "Ge", "Ge", "Ge", "Ge", "Ge", "Ge", "Ge", "Si", "Ge", "Ge", "Ge", "Ge", "Ge", "Ge", "Ge", "Ge", "Ge", "Ge", "Ge", "Ge", "Ge", "Si", "Si", "Ge", "Ge", "Ge", "Ge", "Ge", "Ge", "Ge", "Ge", "Si", "Ge", "Ge", "Ge", "Ge", "Ge", "Ge", "Si", "Ge", "Ge", "Ge", "Ge", "Si", "Ge", "Si", "Si", "Si", "Ge", "Si", "Ge", "Ge", "Ge", "Ge", "Si", "Si", "Si", "Ge", "Ge", "Ge", "Si", "Si", "Si", "Ge", "Si", "Si", "Ge", "Si", "Si", "Ge", "Si", "Ge", "Ge", "Si", "Si", "Si", "Ge", "Ge", "Si", "Si", "Si", "Si", "Si", "Ge", "Si"], "positions_A": [[0.022, 0.005, 0.728], [1.943, 0.008, 2.088], [1.961, 1.927, 3.516], [7.811, 1.955, 4.931], [7.833, 0.005, 6.385], [1.957, 0.005, 7.818], [1.953, 1.954, 9.261], [0.004, 1.925, 10.712], [7.832, 3.913, 0.714], [1.969, 3.911, 2.114], [1.961, 5.91, 3.504], [0.007, 5.882, 4.955], [0.0, 3.913, 6.379], [1.953, 3.913, 7.826], [1.954, 5.882, 9.26], [-0.0, 5.91, 10.717], [3.896, 0.005, 0.686], [5.896, 0.023, 2.111], [5.875, 1.952, 3.529], [3.943, 1.95, 4.937], [3.922, 0.005, 6.393], [5.879, -0.0, 7.823], [5.883, 1.949, 9.266], [3.914, 1.951, 10.688], [3.924, 3.913, 0.671], [5.868, 3.895, 2.14], [5.875, 5.884, 3.539], [3.91, 5.886, 4.961], [3.918, 3.913, 6.387], [5.883, 3.918, 7.831], [5.883, 5.887, 9.265], [3.919, 5.884, 10.694], [0.021, 0.003, 12.14], [1.93, -0.002, 13.52], [1.95, 1.932, 14.928], [7.818, 1.978, 16.371], [7.831, 3.914, 12.11], [1.956, 3.921, 13.531], [1.95, 5.904, 14.94], [-0.002, 5.858, 16.397], [3.895, 0.003, 12.145], [5.907, 0.029, 13.544], [5.884, 1.958, 14.962], [3.934, 1.972, 16.347], [3.923, 3.914, 12.113], [5.88, 3.888, 13.556], [5.884, 5.877, 14.955], [3.918, 5.864, 16.373], [-0.005, 7.842, 17.814], [1.967, 7.821, 19.174], [1.984, 1.977, 20.509], [7.801, 1.993, 21.895], [7.836, -0.001, 23.3], [1.978, 0.032, 24.712], [1.991, 1.98, 26.094], [0.032, 1.994, 27.475], [0.001, 3.911, 17.784], [1.969, 3.933, 19.105], [1.985, 5.859, 20.486], [0.035, 5.843, 21.89], [0.001, 3.919, 23.299], [1.975, 3.887, 24.65], [1.99, 5.857, 26.093], [7.804, 5.842, 27.473], [3.922, 0.006, 17.794], [5.868, 0.023, 19.183], [5.85, 1.98, 20.496], [3.948, 1.992, 21.884], [3.918, -0.001, 23.236], [5.858, 7.804, 24.711], [5.846, 1.979, 26.092], [3.89, 1.995, 27.475], [3.915, 3.912, 17.754], [5.866, 3.895, 19.103], [5.851, 5.857, 20.504], [3.886, 5.845, 21.879], [3.917, 3.919, 23.239], [5.861, 3.95, 24.649], [5.845, 5.857, 26.092], [3.947, 5.841, 27.474], [0.001, 7.835, 28.883], [1.978, 7.804, 30.231], [1.988, 1.961, 31.564], [7.817, 1.93, 32.966], [-0.001, 3.919, 28.896], [1.97, 3.951, 30.206], [1.988, 5.875, 31.587], [0.024, 5.906, 32.977], [3.918, -0.001, 28.822], [5.859, 0.03, 30.228], [5.85, 1.955, 31.583], [3.937, 1.957, 32.953], [3.92, 3.919, 28.85], [5.867, 3.889, 30.214], [5.849, 5.882, 31.575], [3.898, 5.878, 32.963]]}, "run_times": ["r²SCAN+rVV10 relaxation of a strained layer in VASP, 2 runs (32 atoms): 937 to 4,193 s each on 16 vCPUs (AMD EPYC).", "r²SCAN and HSE06 levels of a strained layer in VASP, 2 runs (32 atoms): 923 to 3,046 s each on 16 vCPUs (AMD EPYC).", "r²SCAN levels of a strained layer, without and with spin–orbit coupling, in VASP, 2 runs (32 atoms): 814 to 1,022 s each on 16 vCPUs (AMD EPYC).", "r²SCAN relaxation of the superlattice in VASP (96 atoms): 694 s on 60 vCPUs (AMD EPYC)."]}